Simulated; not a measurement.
{"formula": "YScOsO6", "space_group": "P-31c", "property": "magnetic ground state among collinear orders", "method": {"name": "r²SCAN", "program": "dft", "known_error": "On oxides and halides that come out as metals without a U in our tests, it told rightly whether a magnet has a net moment or is an antiferromagnet in 25 of 44, and gave moments to 32 of 38 that have no magnetic order. Its competing phases and elements may have used any of our builds. Put on one zero, their energies agreed within 0.13 meV per atom in nine of ten, but about one magnetic run in fifty ended in another state."}, "notes": ["The moments are spins alone, and a site's is that within a sphere whose radius is about 0.4 of its atom's shortest bond. That holds only a third to three quarters of a 4d or 5d ion's spin.", "The values with spin–orbit coupling rest on a further run, with no atom moved and the spins started along c. All the others leave it out.", "The polarisation is averaged over about 0.1 eV.", "Without a U, r²SCAN can turn an insulating oxide or halide with moments into a metal.", "The magnetic orders were compared without spin–orbit coupling, which is strong on Os, and can change which is lowest.", "r²SCAN can give a metal moments that are too large, or that the real one lacks, and can choose the wrong order."], "caution": "Some of these results are doubtful; see the notes after them.", "structure": {"cell": {"a": 5.239, "c": 9.605}, "sites": [["Y", "2b", 0, 0, 0], ["Sc", "2c", "1/3", "2/3", 0.25], ["Os", "2d", "2/3", "1/3", 0.25], ["O", "12i", 0.0255, 0.3676, 0.638]], "relaxed_in": "r²SCAN", "starting_structure": "a calculated one from the Alexandria database"}, "values": {"magnetic_order": "ferromagnetic", "kind_of_order_is_decided_in_this_method": true, "net_moment_μB_per_formula_unit": 2.0, "magnetisation_T": 0.2, "site_moments_μB": {"Os": 0.93, "O": 0.07}, "spin_polarisation_at_fermi_level_percent": 100, "whole_band_gap_of_the_insulating_spin_eV": 2.23, "with_spin_orbit": {"sizes_of_spin_moments_μB": {"Os": 0.88}, "net_spin_moment_μB_per_formula_unit": 1.9}, "without_it_on_the_same_k_points": {"sizes_of_spin_moments_μB": {"Os": 0.93}, "net_spin_moment_μB_per_formula_unit": 2.0}, "list_of_orders": [{"order": "parallel spins", "energy_meV_per_magnetic_atom": 0}, {"order": "spins opposed in none of the Os–Os pairs at 5.24 Å and half at 5.68 Å", "energy_meV_per_magnetic_atom": 16.4}, {"order": "spins opposed in 2/3 of the Os–Os pairs at 5.24 Å and 1/3 at 5.68 Å", "energy_meV_per_magnetic_atom": 25}, {"order": "spins opposed in none of the Os–Os pairs at 5.24 Å and all at 5.68 Å", "energy_meV_per_magnetic_atom": 30}]}, "ground_state": {"method": "r²SCAN", "program": "dft", "energy_above_hull_meV_per_atom": 44}, "notes_on_the_results": {"notes": ["By their coarse meshes of k-points, the list's energies can be several meV off.", "This is the lowest state found from nine collinear starts. The list's distances and energies, per Os, are from rougher runs with fewer k-points, on the structure relaxed from parallel spins. With the full k-points, and relaxed only where that promised a gain, the best other state lies 16.1 meV per Os higher. The list leaves out further states, from +31 up.", "The Os ions lie on a symmetry axis and, by a rough count from the net moment, may have their d level partly filled. Uniform strains that split it led to no clearly lower state, but no run started from a Jahn–Teller distortion that alternates from ion to ion. So r²SCAN could have missed a gap that needs such a distortion, or an order of the orbitals or charges.", "It is a half-metal, with its gap in the minority spin."]}}